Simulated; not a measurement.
{"material": "amorphous Si₈₂Al₁₈ oxynitride with 73% N", "family": "silicate glasses and oxynitrides", "design": {"base": "Si", "second": "Al", "second_percent": 18, "third": null, "third_percent": 0, "fourth": null, "fourth_percent": 0, "nitrogen": 73}, "nominal_atomic_percent": {"Al": 7.5, "N": 42.57, "O": 15.75, "Si": 34.18}, "method": "One cell of this glass, which learned potentials quenched from the melt and DFT then relaxed. One cell's values scatter about the glass's. Springs kept the hot anions from pairing. So fast a quench leaves more disorder than a real glass has, and the composition may really crystallise or unmix. VASP then calculated the cells in r²SCAN+rVV10 at one k-point, without spin. A cell counts as relaxed if no force is over 0.15 eV/Å. A learned potential proposes how the ions follow a strain or a field, and directions in which it slides are pinned. That can leave one cell's modulus a fifth too high. The moduli are Voigt's averages, an upper bound. Neighbours are counted within 1.32 times the cation's usual distance to its three nearest anions, and their means are over the cations. The mean bond length averages each kind of bond's median. The formation energy is from the elements' crystals and molecules, whose runs had their own cutoff and k-meshes, with no correction. The electrons' responses are plain r²SCAN's. The spectrum is of independent electrons on a finer mesh, with the empty bands raised by HSE06's shift. Tauc's line is fitted where α is 30,000 to 200,000 per cm, and no gap is given where it ends well below the cells' lowest transitions. The index is at 633 nm, from ε∞ in a finite field, with that spectrum's dispersion.", "check_against_measurements": {"summary": "Against measurements on dense films and bulk glasses of oxides and oxynitrides, this method's mean error, and its root-mean-square error in a change, were: density 1% low and 5% (45 cases); Young's modulus 18% low and 21% (29 cases); index 1% high and 3% (34 cases); dielectric constant κ 3% low and 37% (76 cases); Tauc gap 13% low and 23% (31 cases, and 1 with no value). Over amorphous materials of all sorts, they were 1% high and 2% for 50 bond lengths, and 1% high and 13% for 53 coordination numbers. No formation energy or thermal conductivity was compared.", "properties": {"density": {"bar": "met", "least_change_taken_as_resolved": "12%"}, "Young's modulus": {"bar": "missed, with an error in a change of 21% (23% among films), against a bar of 11% and 64% for predicting no change", "least_change_taken_as_resolved": "26%"}, "refractive index": {"bar": "missed, with an error in a change of 4.1% among films, against a bar of 3.5% and 19% for predicting no change", "least_change_taken_as_resolved": "7%"}, "dielectric constant κ": {"bar": "missed, with an error in a change of 37% (45% among films), against a bar of 15% and 90% for predicting no change", "least_change_taken_as_resolved": "45%"}, "Tauc gap": {"bar": "missed, with an error in a change of 23%, against a bar of 9% and 39% for predicting no change", "least_change_taken_as_resolved": "26%"}, "mean bond length": {"bar": "missed, with an error in a change of 2.7% among films, against a bar of 2% and 22% for predicting no change", "least_change_taken_as_resolved": "4%"}, "mean coordination number": {"bar": "missed, with an error in a change of 13% (15% among films), against a bar of 10% and 69% for predicting no change", "least_change_taken_as_resolved": "17%"}}}, "atoms_in_the_cell": {"Al": 8, "N": 44, "O": 16, "Si": 35}, "density_g_per_cm3": 2.963, "youngs_modulus_gpa": 202.909, "mean_coordination": 4.023, "mean_bond_length_angstrom": 1.751, "formation_energy_ev_per_atom": -1.569, "static_dielectric_constant": 7.882, "refractive_index": 1.917, "tauc_gap_ev": 4.969, "bulk_modulus_gpa": 144.679, "shear_modulus_gpa": 80.122, "electronic_dielectric_constant": 3.586, "hse06_gap_between_levels_at_gamma_ev": 4.71, "failures": [], "structure_from_the_learned_potential": {"cubic_cell_side_angstrom": 10.511, "positions_angstrom": {"Al": [[2.809, 7.744, 1.404], [1.433, 1.847, 1.203], [1.037, 2.71, 8.561], [7.833, 4.613, 9.652], [3.184, 10.434, 9.668], [9.593, 4.546, 7.16], [9.279, 0.319, 1.222], [2.346, 4.166, 2.677]], "N": [[2.264, 8.822, 9.566], [4.689, 10.003, 5.091], [7.162, 2.946, 9.922], [3.731, 0.408, 7.84], [0.295, 1.099, 2.6], [0.613, 3.678, 2.124], [2.118, 7.255, 5.413], [9.178, 9.521, 2.701], [8.839, 2.185, 1.45], [4.385, 4.381, 3.584], [7.005, 6.108, 10.428], [8.764, 0.326, 7.903], [8.591, 7.257, 2.118], [5.712, 2.686, 1.693], [1.981, 4.456, 4.536], [2.605, 6.197, 2.678], [4.62, 0.323, 0.379], [0.211, 8.987, 6.849], [0.325, 4.391, 8.406], [0.044, 6.804, 3.805], [6.51, 9.235, 3.644], [3.96, 5.309, 6.263], [6.73, 9.6, 6.609], [4.666, 7.217, 4.492], [2.776, 3.217, 7.94], [8.479, 8.073, 8.129], [4.234, 7.455, 10.405], [6.658, 4.0, 5.642], [9.74, 9.622, 10.283], [0.267, 7.164, 9.141], [6.859, 9.993, 9.275], [9.003, 3.039, 4.083], [4.224, 2.554, 5.743], [3.956, 8.123, 7.292], [9.228, 4.924, 0.35], [5.388, 4.442, 8.183], [10.008, 6.259, 6.545], [7.037, 1.361, 5.153], [0.924, 8.078, 1.326], [2.764, 6.003, 8.564], [6.468, 8.544, 1.098], [5.286, 5.928, 1.896], [6.127, 1.855, 7.618], [9.798, 0.608, 5.286]], "O": [[3.039, 2.618, 1.679], [2.03, 0.818, 0.005], [9.117, 2.923, 6.611], [7.946, 4.873, 7.901], [0.544, 2.722, 10.326], [8.426, 8.034, 5.358], [2.372, 9.955, 5.886], [4.444, 2.706, 9.873], [3.802, 8.742, 2.523], [6.541, 6.706, 6.734], [0.758, 1.238, 7.621], [0.806, 9.267, 4.095], [7.228, 0.511, 1.063], [1.417, 5.223, 0.166], [7.172, 4.4, 2.829], [8.301, 5.646, 4.662]], "Si": [[3.573, 4.1, 5.098], [3.742, 6.986, 5.967], [5.783, 2.937, 8.959], [5.704, 7.012, 0.585], [1.611, 6.153, 4.182], [8.545, 9.534, 9.062], [10.208, 0.182, 6.977], [7.48, 8.071, 6.737], [3.66, 4.724, 7.871], [4.248, 6.13, 3.226], [7.78, 4.213, 4.306], [6.105, 10.025, 0.295], [4.778, 8.824, 3.805], [9.882, 2.627, 2.688], [3.822, 9.735, 6.592], [3.538, 1.94, 7.208], [1.157, 5.685, 9.098], [3.352, 7.612, 8.938], [10.054, 7.57, 7.648], [10.278, 10.464, 3.772], [7.25, 2.218, 0.949], [0.215, 4.188, 0.539], [5.975, 2.454, 5.975], [10.202, 7.906, 2.486], [8.759, 1.952, 5.37], [5.625, 4.259, 2.382], [8.327, 6.168, 0.923], [9.383, 6.731, 5.065], [7.029, 0.344, 7.796], [6.531, 5.104, 7.025], [7.581, 8.683, 2.438], [4.379, 1.97, 0.835], [1.35, 8.773, 5.583], [6.407, 10.233, 5.058], [0.652, 8.536, 10.196]]}}, "structure_relaxed_by_dft": {"cubic_cell_side_angstrom": 10.509, "positions_angstrom": {"Al": [[2.809, 7.749, 1.409], [1.43, 1.854, 1.21], [1.041, 2.711, 8.565], [7.833, 4.608, 9.653], [3.182, 10.438, 9.659], [9.59, 4.542, 7.169], [9.265, 0.315, 1.225], [2.359, 4.17, 2.674]], "N": [[2.257, 8.827, 9.541], [4.691, 10.007, 5.091], [7.161, 2.942, 9.927], [3.731, 0.409, 7.84], [0.302, 1.101, 2.608], [0.623, 3.672, 2.125], [2.118, 7.255, 5.407], [9.177, 9.52, 2.704], [8.829, 2.17, 1.475], [4.382, 4.381, 3.579], [7.009, 6.11, 10.419], [8.768, 0.323, 7.904], [8.596, 7.268, 2.102], [5.709, 2.667, 1.706], [1.98, 4.463, 4.532], [2.597, 6.199, 2.676], [4.623, 0.321, 0.367], [0.208, 8.988, 6.846], [0.33, 4.395, 8.414], [0.036, 6.804, 3.8], [6.511, 9.24, 3.64], [3.962, 5.305, 6.258], [6.731, 9.6, 6.607], [4.664, 7.216, 4.484], [2.78, 3.213, 7.945], [8.48, 8.069, 8.128], [4.224, 7.461, 10.413], [6.654, 3.999, 5.64], [9.74, 9.614, 10.288], [0.269, 7.163, 9.14], [6.858, 9.988, 9.272], [9.008, 3.044, 4.09], [4.218, 2.553, 5.746], [3.954, 8.122, 7.285], [9.218, 4.905, 0.366], [5.388, 4.443, 8.182], [10.003, 6.254, 6.543], [7.045, 1.36, 5.154], [0.936, 8.091, 1.329], [2.769, 6.003, 8.564], [6.465, 8.538, 1.1], [5.284, 5.916, 1.885], [6.128, 1.853, 7.619], [9.801, 0.611, 5.287]], "O": [[3.04, 2.63, 1.68], [2.044, 0.831, 0.011], [9.126, 2.923, 6.621], [7.942, 4.869, 7.902], [0.545, 2.722, 10.324], [8.419, 8.029, 5.355], [2.372, 9.956, 5.877], [4.451, 2.725, 9.892], [3.804, 8.745, 2.523], [6.536, 6.704, 6.735], [0.773, 1.24, 7.62], [0.8, 9.257, 4.092], [7.231, 0.5, 1.063], [1.414, 5.23, 0.17], [7.173, 4.382, 2.819], [8.29, 5.651, 4.642]], "Si": [[3.567, 4.095, 5.098], [3.743, 6.984, 5.961], [5.782, 2.938, 8.96], [5.705, 7.009, 0.582], [1.6, 6.153, 4.181], [8.547, 9.527, 9.064], [10.212, 0.185, 6.979], [7.476, 8.071, 6.739], [3.661, 4.723, 7.866], [4.245, 6.131, 3.216], [7.774, 4.212, 4.304], [6.105, 10.016, 0.291], [4.78, 8.829, 3.807], [9.886, 2.63, 2.693], [3.82, 9.739, 6.592], [3.512, 1.932, 7.196], [1.162, 5.689, 9.099], [3.351, 7.614, 8.931], [10.054, 7.568, 7.646], [10.28, 10.466, 3.773], [7.248, 2.213, 0.956], [0.215, 4.187, 0.542], [5.971, 2.448, 5.973], [10.206, 7.915, 2.488], [8.763, 1.958, 5.377], [5.622, 4.249, 2.377], [8.327, 6.164, 0.92], [9.376, 6.725, 5.063], [7.032, 0.346, 7.793], [6.524, 5.1, 7.021], [7.58, 8.68, 2.437], [4.372, 1.96, 0.838], [1.35, 8.768, 5.585], [6.409, 10.234, 5.058], [0.657, 8.534, 10.192]]}}, "run_times": ["melt and quench on the learned potential PET-MAD-S 1.6 (with VASP's single points, to correct its pressure), 6 runs (101 to 103 atoms): 4,833 to 8,122 s each on 4 vCPUs (AMD EPYC).", "r²SCAN+rVV10 relaxation in VASP, 6 runs (101 to 103 atoms): 198 to 367 s each on 16 vCPUs (AMD EPYC, Intel Xeon).", "r²SCAN response to a field in VASP, 4 runs (101 to 103 atoms): 433 to 1,131 s each on 16 vCPUs (AMD EPYC, Intel Xeon).", "r²SCAN+rVV10 force constants in VASP, 4 runs (101 to 103 atoms): 689 to 1,226 s each on 16 vCPUs (AMD EPYC).", "r²SCAN+rVV10 elastic constants in VASP, 6 runs (101 to 103 atoms): 471 to 1,103 s each on 16 vCPUs (AMD EPYC, Intel Xeon).", "HSE06 levels in VASP, 4 runs (101 to 103 atoms): 82 to 109 s each on 16 vCPUs (AMD EPYC, Intel Xeon).", "r²SCAN optical spectrum in VASP, 4 runs (101 to 103 atoms): 310 to 674 s each on 16 vCPUs (AMD EPYC, Intel Xeon)."]}